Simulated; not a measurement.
{"formula": "LaTiRh2Al", "space_group": "I-4m2", "property": "orbital make-up of the electronic states", "method": {"name": "r²SCAN, with Löwdin's projections of the states", "program": "our DFT code", "known_error": "In our tests on 61 crystals, our DFT code and VASP agreed within 0.05 eV on a centre and 1 point on a share nine times in ten, but another choice of orbitals often changes a share by 10 to 60% of itself, and typically moves a centre by 0.1 eV, or by 0.3 for an early metal's d and 0.7 for a metal's p."}, "notes": ["Our DFT code projects the states on free atoms' orbitals, made orthogonal by Löwdin's method, and our own script averages over energy, so counts and shares are approximate.", "A shell's centre is the mean energy of the middle 80% of its filled states, over all its element's atoms, and its marks are the means around their 10% and 90% points. Its count includes its share of the bonds, so a formally empty shell has one too.", "Energies are from the Fermi level, and states are counted down to −12 eV, or −17 for La 5d, Ti 3d and Al 3p. A shell may have gaps between its marks, so its centre is a mean and needn't be a level. Weight in a distant band can pull a mark far out, and the centre too.", "Densities of states are of both spins, and are converged to about 5%, except beside narrow peaks and in dips. Those at the Fermi level are averaged over about 0.1 eV, so beside a steep edge they take in its tail.", "The rest of the states lies in shells that aren't named, such as most elements' outer s, or in no orbital, as between the atoms. Most metals' empty p shells aren't projected on, so their neighbours' counts and shares take in part of that weight.", "The d shell of La is wide enough to take in part of the neighbours' states, so its weight in the filled states and at the Fermi level can be too high.", "The f shell of La is empty in the free atom, so its count is mixed in from other states, and its weight in the filled states and at the Fermi level depends much on the projection."], "values": {"filled_shells": {"La 5d": {"electrons_per_atom": 2.1, "centre_eV": -2.45, "lower_mark_eV": -4.7, "upper_mark_eV": -0.3}, "La 4f": {"electrons_per_atom": 0.2, "centre_eV": -2.07, "lower_mark_eV": -3.8, "upper_mark_eV": -0.2}, "Ti 3d": {"electrons_per_atom": 2.7, "centre_eV": -2.25, "lower_mark_eV": -4.2, "upper_mark_eV": -0.3}, "Rh 4d": {"electrons_per_atom": 8.4, "centre_eV": -3.02, "lower_mark_eV": -4.1, "upper_mark_eV": -1.9}, "Al 3p": {"electrons_per_atom": 2.1, "centre_eV": -3.13, "lower_mark_eV": -4.6, "upper_mark_eV": -0.6}}, "states_at_the_fermi_level_per_eV_per_atom": 0.88, "mean_states_per_eV_per_atom_in_ranges_from_the_fermi_level": {"−1.5 to 0 eV": 0.51, "−0.3 to 0 eV": 0.71, "0 to 0.3 eV": 1.14, "0 to 1.5 eV": 0.92}, "shares_at_the_fermi_level_percent": {"Ti 3d": 29, "La 5d": 23, "Rh 4d": 18, "Al 3p": 14, "La 4f": 2, "the rest": 14}, "states_at_the_fermi_level_per_eV_per_atom_of_its_element": {"La 5d": 0.99, "La 4f": 0.11, "Ti 3d": 1.28, "Rh 4d": 0.39, "Al 3p": 0.6}}, "structure": {"cell": {"a": 4.095, "c": 11.487}, "sites": [["La", "2a", 0, 0, 0], ["Ti", "2c", 0, 0.5, 0.25], ["Rh", "4e", 0, 0, 0.3799], ["Al", "2d", 0, 0.5, 0.75]], "relaxed_in": "r²SCAN", "starting_structure": "a calculated one from the Alexandria database"}, "ground_state": {"method": "r²SCAN", "program": "our DFT code", "energy_above_hull_meV_per_atom": 60, "magnetic_order": "none"}, "notes_on_the_results": {"notes": ["Within 1.5 eV of the Fermi level the density of states, per eV and atom and averaged over about 0.1 eV, is highest (1.26) at +0.25 eV. It stays above half of that from −0.23 to +0.93 eV. Within 1.5 eV of the Fermi level it is lowest (0.24) at the lower end of that range."]}, "run_times": {"this_property": ["Our DFT code, r²SCAN single point with density of states (5 atoms, 9×9×9 k-mesh, 17×17×17 k-mesh for the density of states): 63 s on 4 vCPUs (AMD EPYC)."]}}